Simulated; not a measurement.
{"series": "Loss of NiPr2 from Ge(NiPr2)Z3 as a radical, in the gas", "what_changes": "the ligand Z, which stays", "about": "These values are gathered from the members' own records, and the series may have further members that aren't given here. A pair of members is compared in the methods that have both. The methods disagree on it if two put it in opposite orders, each by more than any stated margin, and it's otherwise too close to tell if one is within that margin. Signs are counted likewise. A percentage is null where the mean size is within the margin. Agreement between methods doesn't show that they're right.", "quantities": [{"quantity": "the reaction's enthalpy at 298 K, in kJ/mol", "methods_and_checks": ["Single points, in Gaussian bases, on PBE0-D3(BJ) structures, with shared vibrational and spin–orbit terms. CCSD(T) is in a triple-zeta basis, with MP2's correction to quadruple zeta. A member may never have been made. The check that follows covers only the members that are marked as within it. On 36 measured main-group bond enthalpies (nearly all to H, halogens or alkyls, and none of them to Ga or In), ωB97M-V is off by a mean of 10 kJ/mol (3.1%), and passes the marks that were set beforehand."], "members": [{"member": "GeH3(NiPr2) (Z = H)", "ωB97M-V": 284.0, "PBE0-D3(BJ)": 272.8, "r²SCAN-D4": 255.7, "ωB97M(2)": 293.5, "CCSD(T)": 291.5}, {"member": "GeMe3(NiPr2) (Z = Me)", "ωB97M-V": 303.8, "PBE0-D3(BJ)": 287.9, "r²SCAN-D4": 270.9, "ωB97M(2)": 311.6, "CCSD(T)": 311.6}, {"member": "GeCl3(NiPr2) (Z = Cl)", "ωB97M-V": 293.4, "PBE0-D3(BJ)": 279.1, "r²SCAN-D4": 259.5, "ωB97M(2)": 307.7, "CCSD(T)": 308.6}, {"member": "Ge(NiPr2)4 (Z = NiPr2, diisopropylamido)", "ωB97M-V": 233.4, "PBE0-D3(BJ)": 208.3, "r²SCAN-D4": 179.8, "ωB97M(2)": 233.5}], "agreement": {"margin": 4.0, "all methods": {"on_each_member's_sign": {"agree": 4, "disagree": 0}, "on_each_pair's_order": {"agree": 4, "disagree": 0, "too_close_to_tell": 2}}, "PBE0-D3(BJ) against ωB97M-V": {"on_each_member's_sign": {"agree": 4, "disagree": 0}, "on_each_pair's_order": {"agree": 6, "disagree": 0}, "mean_difference": -16.6, "mean_absolute_difference_as_percent_of_the_mean_size": 6.0, "mean_absolute_difference_in_changes_between_members_as_percent_of_their_mean_size": 19.6}, "r²SCAN-D4 against ωB97M-V": {"on_each_member's_sign": {"agree": 4, "disagree": 0}, "on_each_pair's_order": {"agree": 5, "disagree": 0, "too_close_to_tell": 1}, "mean_difference": -37.2, "mean_absolute_difference_as_percent_of_the_mean_size": 13.3, "mean_absolute_difference_in_changes_between_members_as_percent_of_their_mean_size": 34.9}, "ωB97M(2) against ωB97M-V": {"on_each_member's_sign": {"agree": 4, "disagree": 0}, "on_each_pair's_order": {"agree": 5, "disagree": 0, "too_close_to_tell": 1}, "mean_difference": 7.93, "mean_absolute_difference_as_percent_of_the_mean_size": 2.8, "mean_absolute_difference_in_changes_between_members_as_percent_of_their_mean_size": 20.1}, "CCSD(T) against ωB97M-V": {"on_each_member's_sign": {"agree": 3, "disagree": 0}, "on_each_pair's_order": {"agree": 2, "disagree": 0, "too_close_to_tell": 1}, "mean_difference": 10.2, "mean_absolute_difference_as_percent_of_the_mean_size": 3.5, "mean_absolute_difference_in_changes_between_members_as_percent_of_their_mean_size": 38.9}}}, {"quantity": "the length of the bond that breaks, in Å", "methods_and_checks": ["Relaxed in PBE0-D3(BJ), in the DFT code. On 33 measured gas-phase bond lengths, PBE0-D3(BJ) is off by a mean of 0.009 Å (0.5%), and passes the marks that were set beforehand."], "members": [{"member": "GeH3(NiPr2) (Z = H)", "PBE0-D3(BJ)": 1.83}, {"member": "GeMe3(NiPr2) (Z = Me)", "PBE0-D3(BJ)": 1.847}, {"member": "GeCl3(NiPr2) (Z = Cl)", "PBE0-D3(BJ)": 1.789}, {"member": "Ge(NiPr2)4 (Z = NiPr2, diisopropylamido)", "PBE0-D3(BJ)": 1.858}]}]}